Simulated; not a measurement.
{"what": "The passage of one He atom from the gas through graphene with a six-atom hole (one ring) whose 6 rim atoms are replaced by N.", "series": ["Gases through graphene with a six-atom hole (one ring) whose 6 rim atoms are replaced by N (the gas changes)", "He through openings in graphene (the opening changes)"], "method": "Plane-wave PAW DFT in VASP 6.6.1, with Gaussian smearing of 0.05 eV, and a correction of the energy for the cell's dipole. Structures, and every value that names no other method, are from r²SCAN+rVV10 on a shifted 2×2 k-mesh, at its own lattice constant. Structures, paths and vibrations are on quicker settings (450 eV, coarser grids and softer datasets), and the values under energies are single points at 500 eV. At each minimum and top the next lower total moment was tried too. So was the next higher, if the free guest and the empty sheet have that much, if moments were opposed, or if the gap for turning a spin was under 1.2 eV. Where a low-lying state had two or more unpaired electrons on separate atoms, one start with those opposed was tried as well. The values of HSE06+D3(BJ), rev-vdW-DF2, RPBE+D3(0) are single points at those structures, from r²SCAN+rVV10's lowest spin state and any of another total within 0.4 eV, and not their own minima or saddles. HSE06's coarse exchange grid moves a helium atom's energy with its place, so each of its values counts from the lone atom at that same place. D3 is added by the library dftd3, with no three-body term. Each value under energies includes the change that r²SCAN+rVV10 gave on a shifted 4×4 k-mesh. The periodic cell is neutral, with one guest, and the sheet free-standing, with no substrate or field. Spin is collinear, with no spin–orbit coupling. Energies are static, with no zero-point or thermal terms, except where they say so.", "search": "The learned potential PET-MAD-S 1.6 proposed the structures. It relaxed the gas from 36 random places and turns within the sheet, each at a fixed height and within 3.0 Å of the defect's middle, and from ten above it. From 1 of the lowest of those in which the gas and the sheet stayed whole, it pulled the gas out to both sides, which gave 1 whole way through. r²SCAN+rVV10 followed the lowest from end to end, by our own optimiser: each image was relaxed across the path, with a spring to its proposed place, and the saddles of any highest humps were then converged with no spring. A saddle's order was tested only in the gas's own vibrations. Minima were relaxed in r²SCAN+rVV10 with every atom free and the cell fixed. No way was tried on which the gas comes out in pieces or changes atoms with the sheet, and reactions weren't searched for, so a lower route or minimum may exist.", "lab_check": "This kind missed four of its five marks against measurements, in r²SCAN+rVV10, one of them only for want of two rates. The barriers out of bilayer silica's cage for Ar, Kr and Xe are 1% under, 11% over and 22% over those that we infer from release temperatures on Ru (Zhong et al., Adv. Funct. Mater. 29, 1806583), so their rise from Ar to Xe is 57% too steep. Ten wells on graphene are 19% deeper in all than values scaled from graphite's, and neon's twice as deep. Three wells' heights are within 4%. Of twelve measured limits on rates through perfect sheets, ten are met, and for two we have no rate. We found no measured barrier for a known vacancy, boundary or hole, so those are unchecked.", "known_errors": "The search can miss a lower path or minimum. Eight random cases were searched again, harder and from another seed: seven gave the same within 2 meV, and one a top 16% higher. In cells 1.8 times as large, three cases on graphene and h-BN had tops and wells within 7%. The other functionals are at the main one's lattice constant, so part of their spread is strain. In graphene and h-BN, RPBE gains about 0.8 eV for each Å by which the sheet's bonds lengthen in all, which can be most of a low barrier, and rev-vdW-DF2 a third of that. On the chalcogenides that turns the relaxations' noise into up to 0.01 eV, or all of helium's well. ", "definitions": "Energies count from the free, relaxed gas and the empty sheet, unless they say otherwise. The path runs from above the sheet to below it. A height is that of the gas's centre of mass over the sheet's middle plane, as that lies about the opening. A well is a minimum in which the gas is whole, and none of its atoms lies within 1.2 times their covalent radii's sum of one of the sheet's. A minimum that fails that test counts as bonded, but for a noble gas's. The energy that is simply called the well's is that of the lowest before the path's first hump, or where the faces are alike, of any deeper one after its last, whose mirror image would come first. One within the opening is any between the first and last humps, and can lie outside the sheet. The contacts are the shortest, and the tightest for the atoms' covalent radii, and needn't be whole shells. An element's widening is the mean move, away from the gas and within the sheet's plane, of its atom that is nearest to the gas and any up to 0.3 Å further.", "empty_sheet": {"cell": "C60N6", "lattice_constant_A": 2.456, "faces_are_alike": true, "widest_straight_channel_radius_to_the_nuclei_A": 2.84, "buckling_A": 0.0, "cell_moment_muB": 0, "about": "It was relaxed from the lowest form that an earlier search, in our DFT code, had found from starts near the plain cut. One whose atoms have hopped to other sites could be lower.", "largest_move_as_the_opening_relaxed_A": 0.07}, "free_gas": {"moment_muB": 0}, "energies": {"top_over_the_free_gas_eV": {"r²SCAN+rVV10": 0.063, "HSE06+D3(BJ)": 0.051, "rev-vdW-DF2": 0.08, "RPBE+D3(0)": 0.08}, "well_over_the_free_gas_eV": {"r²SCAN+rVV10": -0.02, "HSE06+D3(BJ)": -0.03, "rev-vdW-DF2": -0.025, "RPBE+D3(0)": -0.032}, "top_over_the_well_eV": {"r²SCAN+rVV10": 0.083, "HSE06+D3(BJ)": 0.081, "rev-vdW-DF2": 0.105, "RPBE+D3(0)": 0.112}}, "agreement": {"top_over_the_free_gas": "The 4 functionals span 0.029 eV (46% of r²SCAN+rVV10's value), and agree on the sign.", "well_over_the_free_gas": "The 4 functionals span 0.012 eV (60% of r²SCAN+rVV10's value), and agree on the sign."}, "the_gas's_vibrations_per_cm": {"about": "Harmonic, with the sheet held still, and negative where imaginary. Those under about 100 are within the noise.", "at_the_top": [185, 211], "along_the_path": -116}, "what_zero_point_energy_would_add_to_the_top_eV": 0.025, "rates": {"about": "Passages a second through one opening, from the gas at 1 bar, by harmonic transition-state theory with no tunnelling: the prefactor times exp(−top/kT). The prefactor has the ideal gas's free energy, and its vibrations and zero-point energy, free and at the top, with the sheet held still and soft or imaginary modes taken as at least 50 cm⁻¹. It counts one saddle, however many alike there are, and assumes that the opening is empty, so it's rough, by a factor of ten or more. A method whose rate would exceed that at which the gas arrives at the channel is left out.", "at_25_C": {"the_gas's_entropy_J_per_mol_K": 126, "log10_of_arrivals_per_s": 9.3, "log10_of_the_prefactor_per_s": 7.3, "log10_of_the_rate_per_s": {"r²SCAN+rVV10": 6.2, "HSE06+D3(BJ)": 6.4, "rev-vdW-DF2": 5.9, "RPBE+D3(0)": 5.9}, "spread_in_decades": 0.5}, "at_400_C": {"the_gas's_entropy_J_per_mol_K": 143, "log10_of_arrivals_per_s": 9.1, "log10_of_the_prefactor_per_s": 7.5, "log10_of_the_rate_per_s": {"r²SCAN+rVV10": 7.0, "HSE06+D3(BJ)": 7.1, "rev-vdW-DF2": 6.9, "RPBE+D3(0)": 6.9}, "spread_in_decades": 0.2}}, "well_before_the_top": {"height_A": 1.9, "from_the_axis_A": 0.02, "closest_contacts_A": ["He to N 3.40", "He to N 3.41", "He to N 3.41", "He to N 3.42", "He to N 3.43", "He to N 3.43"], "bader_charge_e": -0.01, "largest_move_of_a_sheet_atom_A": 0.0, "cell_moment_muB": 0}, "top_of_the_path": {"height_A": -0.01, "from_the_axis_A": 0.0, "closest_contacts_A": ["He to N 2.84", "He to N 2.84", "He to N 2.84", "He to N 2.84", "He to N 2.84", "He to N 2.84"], "bader_charge_e": -0.02, "widening_A": {"N": 0.0}, "largest_move_of_a_sheet_atom_A": 0.0, "cell_moment_muB": 0, "energy_of_deforming_the_sheet_alone_eV": 0.0}, "path": {"about": "In r²SCAN+rVV10 on the quicker settings and the coarser mesh, with the smearing's entropy. Here energies count from the first image, in which the gas is already near the sheet, at about -0.01 eV from the free gas. The images include the saddles that were climbed. The others are only roughly relaxed, on springs, and can lie a few per cent over those. Of two humps that mirror each other only one was climbed.", "images_height_A": [3.0, 2.45, 1.91, 1.36, 0.82, -0.01, -0.82, -1.36, -1.91, -2.45, -3.0], "images_eV": [0.0, -0.01, -0.01, 0.0, 0.03, 0.07, 0.03, 0.0, -0.01, -0.01, 0.0], "saddles": [{"height_A": -0.01, "eV": 0.07}]}, "structures": {"about": "Cartesian positions in Å, from r²SCAN+rVV10, of the guest and then of 24 of the sheet's atoms about its way.", "cell": [[14.737, 0.0, 0.0], [-7.368, 12.762, 0.0], [0.0, 0.0, 14.0]], "empty": ["C -1.17 3.50 0.00", "N 0.00 2.84 0.00", "C -1.22 4.94 0.00", "C 2.45 -2.76 0.00", "C 3.67 -3.53 0.00", "N 2.46 -1.42 0.00", "N 2.46 1.42 0.00", "C 3.62 0.74 0.00", "C 1.17 3.50 0.00", "C 2.45 2.76 0.00", "C 3.62 -0.74 0.00", "C 4.89 -1.41 0.00", "C 4.89 1.41 0.00", "C -4.89 -1.41 0.00", "C -3.62 0.74 0.00", "C -2.45 -2.76 0.00", "C -1.17 -3.50 0.00", "C -3.62 -0.74 0.00", "N -2.46 -1.42 0.00", "N -2.46 1.42 0.00", "C -2.45 2.76 0.00", "C 1.22 -4.94 0.00", "N 0.00 -2.84 0.00", "C 1.17 -3.50 0.00"], "well_before_the_top": ["He -0.02 0.00 1.90", "C -1.16 3.51 0.00", "N 0.00 2.84 0.00", "C -1.22 4.94 0.00", "C 2.45 -2.76 0.00", "C 3.67 -3.53 0.00", "N 2.46 -1.42 0.00", "N 2.46 1.42 0.00", "C 3.62 0.74 0.00", "C 1.17 3.50 0.00", "C 2.45 2.76 0.00", "C 3.62 -0.74 0.00", "C 4.89 -1.41 0.00", "C 4.89 1.41 0.00", "C -4.89 -1.41 0.00", "C -3.62 0.74 0.00", "C -2.45 -2.76 0.00", "C -1.16 -3.51 0.00", "C -3.62 -0.74 0.00", "N -2.46 -1.42 0.00", "N -2.46 1.42 0.00", "C -2.45 2.76 0.00", "C 1.22 -4.94 0.00", "N 0.00 -2.84 0.00", "C 1.17 -3.51 0.00"], "top_of_the_path": ["He 0.00 0.00 -0.01", "C -1.17 3.51 0.00", "N 0.00 2.84 0.00", "C -1.22 4.94 0.00", "C 2.45 -2.76 0.00", "C 3.67 -3.53 0.00", "N 2.46 -1.42 0.00", "N 2.46 1.42 0.00", "C 3.62 0.74 0.00", "C 1.17 3.51 0.00", "C 2.45 2.76 0.00", "C 3.62 -0.74 0.00", "C 4.89 -1.41 0.00", "C 4.89 1.41 0.00", "C -4.89 -1.41 0.00", "C -3.62 0.74 0.00", "C -2.45 -2.76 0.00", "C -1.17 -3.51 0.00", "C -3.62 -0.74 0.00", "N -2.46 -1.42 0.00", "N -2.46 1.42 0.00", "C -2.45 2.76 0.00", "C 1.22 -4.94 0.00", "N 0.00 -2.84 0.00", "C 1.17 -3.51 0.00"]}, "run_times": ["r²SCAN+rVV10 relaxations of the perfect sheet's unit in VASP, at eight lattice constants (2 atoms): 292 s on 8 vCPUs (AMD EPYC).", "r²SCAN+rVV10 relaxation in VASP, with any trials of other spin states, 5 runs (66 to 67 atoms): 354 to 619 s each on 16 vCPUs (AMD EPYC, Intel Xeon).", "a search for resting places and paths, by the learned potential PET-MAD-S 1.6 (67 atoms): 108 s on 8 vCPUs (AMD EPYC).", "r²SCAN+rVV10 relaxation of one image across its path, in VASP, 12 runs (67 atoms): 214 to 437 s each on 16 vCPUs (AMD EPYC, Intel Xeon).", "r²SCAN+rVV10 search for a saddle in VASP, with the guest's vibrations and any trials of other spin states there (67 atoms): 743 s on 16 vCPUs (AMD EPYC).", "single points in VASP, with any trials of other spin states, by r²SCAN+rVV10, rev-vdW-DF2, RPBE+D3(0), 3 runs (66 to 67 atoms): 1,938 to 3,309 s each on 16 vCPUs (AMD EPYC, Intel Xeon).", "single points in VASP, with any trials of other spin states, by r²SCAN+rVV10, HSE06+D3(BJ), 3 runs (66 to 67 atoms): 1,499 to 2,236 s each on 32 vCPUs (AMD EPYC).", "single points in VASP, with any trials of other spin states, by r²SCAN+rVV10, HSE06+D3(BJ), 3 runs (1 atoms): 85 to 100 s each on 8 vCPUs (AMD EPYC).", "single points in VASP, with any trials of other spin states, by r²SCAN+rVV10 (66 atoms): 449 s on 16 vCPUs (AMD EPYC).", "single points in VASP, with any trials of other spin states, by r²SCAN+rVV10, rev-vdW-DF2, RPBE+D3(0) (1 atoms): 152 s on 8 vCPUs (AMD EPYC).", "single points in VASP, with any trials of other spin states, by r²SCAN+rVV10 (1 atoms): 49 s on 8 vCPUs (AMD EPYC)."]}